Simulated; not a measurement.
{"formula": "Sc3BO6", "space_group": "Cmc2_1", "property": "large polarons", "method": {"name": "r²SCAN, by Fröhlich's model and Feynman's solution of it, from the band masses, the Born charges and the vibrations at Γ", "program": "dft", "known_error": "In our tests on six simple semiconductors and halides, the electrons' coupling lay within 20% of the value that follows from measurements in five (listed by Devreese, arXiv:cond-mat/0004497) and was half of it in CuCl (whose measured phonon we took from memory), and holes, edges of d or f bands and compounds of Pb, Bi or Po weren't tested."}, "notes": ["Masses are in electron masses, at the polar phonons' energy from each band edge, and α is the Fröhlich coupling. The model leaves out short-range forces, which can trap a carrier whatever its α.", "Here k is in the reciprocal vectors of the cell that is given.", "The remaining notes are on the crystal's structure and ground state.", "The gap in r²SCAN is typically 20 to 30% too narrow, by our tests."], "caution": "Some of these results are doubtful; see the notes after them.", "values": {"electron_frohlich_coupling": null, "electron_polaron_binding_meV": null, "electron_polaron_mass_m_e": null, "hole_frohlich_coupling": 3.64, "hole_polaron_binding_meV": 320, "hole_polaron_mass_m_e": null, "mean_longitudinal_polar_phonon_meV": 84}, "structure": {"cell": {"a": 8.159, "b": 10.212, "c": 4.84}, "sites": [["Sc", "4a", 0, 0.1021, 0], ["Sc", "8b", 0.1903, 0.3933, 0.0569], ["B", "4a", 0, 0.3044, 0.6066], ["O", "4a", 0, 0.2942, 0.3001], ["O", "4a", 0, 0.4411, 0.72], ["O", "8b", 0.1447, 0.24, 0.742], ["O", "8b", 0.1617, 0.0198, 0.281]], "relaxed_in": "r²SCAN", "starting_structure": "a calculated one from the Alexandria database"}, "ground_state": {"method": "r²SCAN", "program": "dft", "energy_above_hull_meV_per_atom": 56, "magnetic_order": "none"}, "notes_on_the_results": {"notes": ["ε∞ is 4.25 and ε₀ is 16.2, and 1/ε∞ − 1/ε₀, as a mean over directions, is 0.173. The longitudinal polar modes that screen most lie between 52 and 120 meV.", "Electrons, at a point near k = (0, 1, 0.16): the conductivity mass is 2.4, and α uses ⟨√m⟩² = 3.0. Summed over the polar modes, α is 3.87, and with a mean phonon of 84 meV the length √(ħ/2mω) is 3.9 Å. The polaron is bound by 344 meV, and its mass is 8.4. With the band's anisotropy, the coupling is taken to add to the polaron's mass as α = 4.77 would in a round band. By direction and band, the masses run from about 1.2 to 6.7 or more, so one mass stands for them only roughly. So heavy a carrier, with so short a length, may really be a small polaron, which this model doesn't describe. None of these numbers for the electrons counts as a value, since in r²SCAN another valley at a point near k = (0, 0, 0.43), or a flat stretch of the band, lies within 0.05 eV of their edge, and the model leaves that out.", "Holes, at the zone-boundary point k = (0, 1, 0): the conductivity mass is 1.7, and α uses ⟨√m⟩² = 2.6. Summed over the polar modes, α is 3.64, and with a mean phonon of 84 meV the length √(ħ/2mω) is 4.2 Å. The polaron is bound by 320 meV, and its mass is 9.0. With the band's anisotropy, the coupling is taken to add to the polaron's mass as α = 5.59 would in a round band. By direction and band, the masses run from about 0.63 to 11 or more, so one mass stands for them only roughly. The polaron's mass counts as no value, since at so strong a coupling it rises steeply with any error in α, and the carrier may trap itself."]}, "run_times": {"this_property": ["r²SCAN DFPT Γ-point phonons, permittivity and Born charges with their ground state (20 atoms, 54 k-points, further k-points of its own for the field's response): 3.0 min on 4 vCPUs (Intel Xeon 6975P-C).", "r²SCAN single point with band energies, 2 runs (20 atoms, 54 k-points): 16 s (bands at 56 k-points) and 17 s (bands at 105 k-points) on 16 vCPUs (AMD EPYC).", "r²SCAN single point with band energies, 2 runs (20 atoms, 54 k-points): 11 s (bands at 6 k-points) and 17 s (bands at 7 k-points) on 4 vCPUs (AMD EPYC).", "Together these used 23 vCPU-minutes."]}}